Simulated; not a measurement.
{"material": "amorphous SiO₂/largely crystalline HfO₂ with an oxide layer of 50% Bi and 50% Ge", "family": "dipole layers between amorphous silica and largely crystalline hafnia", "design": {"dopant": "Ge", "codopant": "Bi", "share": 50}, "added_cations_1e14_per_cm2": {"Bi": 3.63, "Ge": 3.63}, "method": "Learned potentials made this structure. NEP89 quenched the two films, and PET-MAD relaxed them, and then, with every mass set to 25 u, melted the middle of the stack at 5000 K, held it at 3200 K for 4.5 ps, cooled it to 1400 K in 9 ps and then to 100 K, and relaxed it. r²SCAN at 500 eV (PAW, Γ point, dipole correction) then relaxed it for up to 12 steps, towards 0.12 eV/Å. Atoms tagged 0 stayed where the potentials put them, and those tagged 2 moved as one body. The undoped stacks' and crystalline oxides' values were calculated beforehand in the DFT code, with the same PAW files. A threshold shift is the vacuum step of a blank, which is the same stack with a layer of HfO₂, less this stack's.", "check_against_measurements": "This method missed its check: for six elements, differences between mean shifts were 0.32 V off, where 0.25 was allowed and predicting no change gives 0.44. That supports a large change's direction, and not its size. The other quantities are unchecked. No measured shift was compared for Bi. No measured shift was compared for Ge.", "limits": "There is no silicon channel, gate metal or fixed charge, and the layer was put at the interface by hand. The potentials have no explicit long-range electrostatics. PET-MAD's energies favour large dipoles more than r²SCAN's do, so it probably exaggerates differences between layers. The slab's free faces can set its gap. The melt's height is fixed by an assumed volume for each oxide, which the added thickness mostly repeats.", "note": "This is one small glass. Its step scatters from glass to glass by 0.6 to 1.2 V, depending on the layer, so only the mean of many is a prediction. A state's shares are as the DFT code divides it among the atoms, and another division would give other shares.", "zero_of_the_shifts": "The blank only adds HfO₂ to HfO₂, which should shift nothing, yet its vacuum step lies 0.26 ± 0.05 V from that of the stack with no layer, for an unknown cause. So the zero of these shifts is unsure by about that much, and those from the blank were mostly more negative than the measured ones.", "threshold_shift_of_all_cells_V": {"mean": -0.493, "standard_error": 0.067, "cells": 128, "mean_from_the_stack_with_no_layer": -0.228}, "r2SCAN": {"vacuum_step_hafnia_less_silica_eV": -0.505, "slab_gap_eV": 4.041, "highest_filled_state_shares": {"Si": 0.0, "O": 0.95, "Hf": 0.04, "Bi": 0.01, "Ge": 0.0}, "lowest_empty_state_shares": {"Si": 0.03, "O": 0.46, "Hf": 0.01, "Bi": 0.46, "Ge": 0.04}, "threshold_shift_V": -1.578, "largest_force_left_eV_per_angstrom": 0.089, "dopants": {"Bi": {"effective_coordination_number": 3.74, "oxygen_bond_angstrom": 2.204, "share_of_its_oxygens_on_Si": 0.62, "share_of_its_oxygens_on_Hf": 0.31}, "Ge": {"effective_coordination_number": 4.15, "oxygen_bond_angstrom": 1.775, "share_of_its_oxygens_on_Si": 0.29, "share_of_its_oxygens_on_Hf": 0.59}}, "Si_O_Si_bridges": 42, "oxygens_on_one_Si": 12, "O_O_bonds": 0}, "structure_from_the_learned_potentials": {"cell_angstrom": [10.5, 10.5, 29.0], "elements": "Si Si Si O O Si O Si O O O O O Si O Si O Si O O O Si O O Si O O O O O Si Si Si O Si Si O Si O O O O Si O Si O O O O O Si Si O O O Si Si O O O Si O O Si O O O O O O O O Hf O O O Hf O O O O O O O O O O O Hf Hf O O O O Hf O Hf Hf Hf Hf Hf O O O O Hf O Hf O Hf Hf O O O O Hf O O Hf O Hf Hf Hf O O Hf Hf O Hf Hf O O O O Hf O O O O O O O O O O O O O O O O O O O Bi O Bi Ge Bi Ge O Bi Ge Ge O O", "tags": "1000001001111010101000100000111111001100000110100011111111101111011010001222122122122221111112211121212112121222112111222112211122122121112212211111111111111111111111", "positions_angstrom": [[4.292, 7.393, 11.643], [4.351, 6.326, 8.668], [2.448, 8.462, 7.82], [2.838, 4.144, 5.979], [7.627, 9.33, 5.122], [5.653, 1.527, 7.569], [4.836, 1.009, 8.875], [7.677, 0.293, 5.816], [6.146, 0.677, 6.25], [9.054, 4.908, 11.593], [7.678, 9.638, 10.972], [4.074, 6.449, 10.29], [3.082, 8.46, 11.69], [7.079, 5.138, 5.922], [9.824, 6.838, 18.205], [1.261, 4.443, 6.229], [2.697, 4.024, 10.02], [0.442, 7.311, 6.17], [2.9, 0.361, 10.586], [1.574, 8.473, 6.436], [0.241, 3.421, 5.428], [9.214, 2.897, 5.744], [7.268, 9.614, 13.514], [8.537, 1.519, 5.085], [8.112, 7.9, 5.752], [5.745, 7.101, 8.51], [7.882, 7.853, 7.373], [10.353, 6.924, 7.621], [7.91, 6.448, 9.816], [10.191, 10.368, 11.428], [0.1, 7.513, 9.127], [9.106, 10.004, 10.313], [7.12, 8.701, 12.195], [0.232, 6.28, 10.173], [7.291, 6.694, 8.362], [4.309, 4.074, 6.658], [4.344, 10.491, 12.763], [4.846, 1.444, 13.256], [3.362, 9.729, 8.167], [4.557, 2.524, 6.97], [8.149, 4.062, 5.36], [8.451, 0.153, 7.234], [8.473, 1.536, 8.102], [9.539, 8.688, 9.485], [3.238, 0.658, 9.038], [7.405, 5.312, 7.514], [1.492, 8.322, 9.114], [3.285, 7.091, 7.734], [7.002, 2.208, 8.172], [9.685, 7.836, 5.317], [2.995, 10.046, 11.987], [7.772, 5.923, 11.362], [7.89, 7.242, 12.3], [1.05, 4.757, 12.249], [0.204, 3.526, 10.052], [0.156, 9.942, 12.917], [1.561, 3.399, 9.08], [8.937, 0.956, 9.542], [9.776, 0.107, 14.093], [4.376, 4.826, 8.092], [1.08, 4.699, 13.916], [5.654, 8.246, 11.676], [8.203, 1.98, 13.017], [0.056, 4.875, 10.96], [0.984, 4.418, 7.849], [2.139, 1.866, 8.622], [1.728, 10.355, 12.943], [9.368, 2.627, 7.342], [2.711, 4.663, 14.09], [7.318, 6.586, 5.187], [1.026, 5.926, 5.592], [5.529, 4.662, 5.732], [4.018, 1.099, 18.501], [3.678, 6.409, 22.092], [6.165, 1.162, 23.851], [3.678, 9.908, 22.094], [6.601, 2.972, 19.69], [6.207, 6.409, 21.894], [0.96, 6.405, 21.916], [4.89, 4.658, 20.251], [6.164, 4.66, 23.849], [3.366, 1.155, 23.912], [5.194, 1.189, 20.208], [8.605, 8.156, 23.915], [0.92, 4.655, 23.872], [6.165, 8.165, 23.844], [8.934, 2.902, 22.1], [10.244, 2.518, 18.054], [6.626, 9.94, 19.818], [3.773, 8.369, 18.617], [4.465, 6.378, 18.269], [10.148, 4.62, 20.321], [2.999, 4.115, 16.686], [6.207, 9.916, 21.89], [2.217, 6.406, 23.495], [5.0, 8.177, 20.259], [0.55, 6.403, 19.752], [6.165, 6.32, 19.704], [10.052, 1.154, 22.395], [2.473, 2.629, 15.416], [7.458, 9.907, 23.479], [8.857, 7.754, 15.482], [0.961, 9.907, 21.914], [3.103, 9.253, 16.955], [1.836, 4.939, 19.225], [2.216, 2.904, 23.495], [7.378, 4.771, 19.628], [10.049, 4.653, 22.397], [10.186, 8.261, 20.317], [7.458, 6.406, 23.482], [2.216, 9.906, 23.496], [8.934, 9.904, 22.098], [0.336, 10.034, 17.827], [7.454, 2.647, 17.692], [6.209, 2.905, 21.892], [0.747, 3.003, 19.666], [7.508, 7.976, 20.033], [4.21, 1.555, 16.484], [7.457, 2.903, 23.481], [3.365, 8.156, 23.911], [4.796, 4.658, 22.376], [3.606, 4.429, 18.544], [8.845, 1.173, 17.825], [0.962, 2.9, 21.913], [3.68, 2.907, 22.096], [0.942, 9.789, 19.78], [6.025, 2.402, 16.22], [1.144, 8.452, 15.483], [4.795, 8.16, 22.373], [4.797, 1.158, 22.375], [8.229, 9.646, 18.293], [0.921, 8.157, 23.872], [8.604, 4.653, 23.913], [2.846, 10.22, 19.413], [10.05, 8.156, 22.397], [5.355, 2.323, 11.958], [7.744, 1.189, 19.666], [0.065, 1.091, 20.243], [0.921, 1.158, 23.872], [8.607, 1.152, 23.914], [10.475, 8.318, 13.027], [8.935, 6.406, 22.103], [3.364, 4.658, 23.91], [6.008, 1.371, 14.372], [5.13, 2.98, 18.267], [7.147, 6.962, 17.792], [5.318, 9.919, 18.318], [5.612, 4.182, 15.52], [4.195, 6.303, 12.825], [6.561, 4.879, 11.621], [3.56, 2.288, 13.744], [6.164, 6.893, 15.028], [2.645, 2.517, 19.074], [0.705, 3.315, 14.626], [4.329, 5.941, 15.265], [7.94, 1.059, 15.882], [7.326, 2.785, 11.341], [8.033, 0.622, 14.15], [3.677, 4.26, 11.967], [10.355, 7.65, 14.646], [2.006, 7.81, 19.329], [7.756, 6.012, 15.942], [8.504, 7.917, 18.537], [1.514, 9.821, 16.5], [1.608, 0.929, 15.888], [0.244, 5.939, 14.512]]}, "structure_after_r2SCAN": {"cell_angstrom": [10.5, 10.5, 29.0], "elements": "Si Si Si O O Si O Si O O O O O Si O Si O Si O O O Si O O Si O O O O O Si Si Si O Si Si O Si O O O O Si O Si O O O O O Si Si O O O Si Si O O O Si O O Si O O O O O O O O Hf O O O Hf O O O O O O O O O O O Hf Hf O O O O Hf O Hf Hf Hf Hf Hf O O O O Hf O Hf O Hf Hf O O O O Hf O O Hf O Hf Hf Hf O O Hf Hf O Hf Hf O O O O Hf O O O O O O O O O O O O O O O O O O O Bi O Bi Ge Bi Ge O Bi Ge Ge O O", "tags": "1000001001111010101000100000111111001100000110100011111111101111011010001222122122122221111112211121212112121222112111222112211122122121112212211111111111111111111111", "positions_angstrom": [[4.245, 7.394, 11.615], [4.351, 6.326, 8.668], [2.448, 8.462, 7.82], [2.838, 4.144, 5.979], [7.627, 9.33, 5.122], [5.653, 1.527, 7.569], [4.824, 1.01, 8.866], [7.677, 0.293, 5.816], [6.146, 0.677, 6.25], [9.053, 4.926, 11.6], [7.62, 9.635, 10.908], [4.04, 6.443, 10.268], [3.003, 8.425, 11.667], [7.079, 5.138, 5.922], [9.519, 6.708, 18.092], [1.261, 4.443, 6.229], [2.721, 3.968, 10.006], [0.442, 7.311, 6.17], [2.866, 0.341, 10.567], [1.574, 8.473, 6.436], [0.241, 3.421, 5.428], [9.214, 2.897, 5.744], [7.192, 9.609, 13.454], [8.537, 1.519, 5.085], [8.112, 7.9, 5.752], [5.745, 7.101, 8.51], [7.882, 7.853, 7.373], [10.353, 6.924, 7.621], [7.918, 6.436, 9.802], [10.125, 10.357, 11.431], [0.088, 7.536, 9.114], [9.065, 9.998, 10.298], [7.053, 8.701, 12.137], [0.201, 6.3, 10.134], [7.291, 6.694, 8.362], [4.309, 4.074, 6.658], [4.295, 10.42, 12.738], [4.843, 1.387, 13.119], [3.362, 9.729, 8.167], [4.557, 2.524, 6.97], [8.149, 4.062, 5.36], [8.451, 0.153, 7.234], [8.473, 1.536, 8.102], [9.522, 8.708, 9.451], [3.225, 0.657, 9.031], [7.405, 5.312, 7.514], [1.483, 8.338, 9.104], [3.285, 7.091, 7.734], [7.002, 2.208, 8.172], [9.685, 7.836, 5.317], [2.936, 10.012, 11.964], [7.752, 5.91, 11.347], [7.82, 7.248, 12.25], [1.09, 4.893, 12.16], [0.199, 3.544, 10.048], [0.102, 9.91, 12.906], [1.556, 3.388, 9.085], [8.937, 0.96, 9.535], [9.702, 0.027, 14.089], [4.376, 4.826, 8.092], [1.128, 4.742, 13.803], [5.59, 8.272, 11.587], [8.2, 1.972, 13.061], [0.042, 4.911, 10.932], [0.984, 4.418, 7.849], [2.113, 1.851, 8.606], [1.672, 10.34, 12.915], [9.368, 2.627, 7.342], [2.762, 4.638, 13.968], [7.318, 6.586, 5.187], [1.026, 5.926, 5.592], [5.529, 4.662, 5.732], [3.698, 0.936, 18.278], [3.321, 6.319, 21.934], [5.808, 1.073, 23.693], [3.321, 9.818, 21.936], [6.267, 2.883, 19.572], [5.85, 6.319, 21.736], [0.603, 6.315, 21.757], [4.564, 4.572, 20.082], [5.807, 4.57, 23.691], [3.009, 1.065, 23.754], [4.861, 1.089, 20.037], [8.248, 8.067, 23.757], [0.563, 4.566, 23.714], [5.808, 8.075, 23.686], [8.578, 2.812, 21.942], [9.98, 2.544, 17.926], [6.336, 9.905, 19.707], [3.478, 8.297, 18.487], [4.189, 6.325, 18.087], [9.862, 4.538, 20.164], [2.815, 4.085, 16.504], [5.85, 9.826, 21.732], [1.86, 6.316, 23.337], [4.611, 8.069, 20.109], [0.288, 6.279, 19.595], [5.87, 6.252, 19.556], [9.695, 1.064, 22.237], [2.436, 2.613, 15.205], [7.101, 9.817, 23.321], [8.833, 7.677, 15.412], [0.605, 9.817, 21.756], [2.871, 9.634, 17.016], [1.571, 4.844, 19.066], [1.86, 2.814, 23.336], [7.052, 4.692, 19.53], [9.692, 4.564, 22.239], [9.812, 8.17, 20.106], [7.101, 6.317, 23.324], [1.86, 9.816, 23.337], [8.577, 9.815, 21.94], [0.063, 10.123, 17.688], [7.227, 2.573, 17.655], [5.852, 2.815, 21.734], [0.495, 2.936, 19.524], [7.157, 7.915, 20.023], [4.017, 1.525, 16.242], [7.1, 2.813, 23.323], [3.008, 8.066, 23.753], [4.439, 4.568, 22.218], [3.34, 4.306, 18.378], [8.653, 1.112, 17.85], [0.605, 2.81, 21.755], [3.323, 2.817, 21.938], [0.659, 9.724, 19.634], [5.874, 2.336, 16.145], [1.104, 8.487, 15.49], [4.438, 8.07, 22.215], [4.44, 1.068, 22.217], [8.018, 9.585, 18.313], [0.564, 8.068, 23.714], [8.247, 4.563, 23.755], [2.554, 10.152, 19.418], [9.694, 8.066, 22.239], [5.428, 2.17, 11.8], [7.445, 1.14, 19.636], [-0.294, 1.011, 20.04], [0.564, 1.068, 23.714], [8.25, 1.063, 23.756], [10.462, 8.284, 12.998], [8.578, 6.316, 21.945], [3.007, 4.568, 23.752], [5.953, 1.35, 14.283], [4.851, 2.844, 18.094], [6.95, 6.948, 17.759], [5.07, 9.807, 18.185], [5.512, 4.11, 15.44], [4.224, 6.318, 12.801], [6.558, 4.837, 11.568], [3.553, 2.295, 13.493], [6.268, 6.718, 14.907], [2.365, 2.418, 18.856], [0.686, 3.327, 14.379], [4.381, 5.948, 15.19], [7.823, 0.962, 15.873], [7.403, 2.753, 11.348], [7.972, 0.58, 14.147], [3.772, 4.233, 11.923], [10.353, 7.628, 14.626], [1.668, 7.764, 19.1], [7.8, 5.949, 16.038], [8.308, 7.87, 18.642], [1.268, 9.975, 16.385], [1.361, 1.041, 15.711], [0.386, 5.965, 14.528]]}, "run_times": ["melt and quench of 2 cells with the learned potential PET-MAD, 64 runs (166 atoms): 2,166 to 7,622 s each on 4 vCPUs (AMD EPYC, Intel Xeon).", "r²SCAN relaxation, 128 runs (166 atoms): 136 to 1,329 s each on 16 vCPUs (AMD EPYC, Intel Xeon).", "HSE06 single point, 4 runs (166 atoms): 404 to 640 s each on 16 vCPUs (AMD EPYC, Intel Xeon)."]}